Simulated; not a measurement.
{"formula": "CaTiSb", "space_group": "P4/nmm", "property": "magnetocrystalline anisotropy and orbital moments", "method": {"name": "r²SCAN with spin–orbit coupling, in the projected form, by second variation, summed by tetrahedra", "program": "dft", "known_error": "On 20 ferromagnetic metals in our tests, given their measured structures and orders, it had the measured easy direction for 16 and the anisotropy constant within a factor of two for 10, but another order can reverse its sign. r²SCAN has no unique form for spins that can tilt. On 60 random magnets with small cells, in the DFT code but with smearing, older PAW data and coarser k-meshes, the spin–orbit part in its multicollinear form, which we trust less, differed from the projected form's by a median of 21%, and had the other sign for 6. In the projected form, second variation came within 10% of self-consistent runs for 56 of the 58 of those that had both."}, "notes": ["In the calculated order, spins are opposed in half of the Ti–Ti pairs at 3.04 Å and in all at 4.30 Å. The real crystal's pattern can be another.", "The anisotropy is for 0 K, and includes the dipolar energy. We haven't tested the orbital moments against measurements.", "The remaining notes are on the crystal's structure and ground state.", "r²SCAN can give a metal moments that are too large, or that the real one lacks, and can choose the wrong order."], "caution": "The crystal's structure or ground state is in some doubt; see the notes after the results.", "structure": {"origin_choice": 2, "cell": {"a": 4.3, "c": 8.066}, "sites": [["Ca", "2c", 0.25, 0.25, 0.3402], ["Ti", "2a", 0.75, 0.25, 0], ["Sb", "2c", 0.25, 0.25, 0.7573]], "relaxed_in": "r²SCAN", "starting_structure": "a calculated one from the Alexandria database"}, "values": {"anisotropy_constant_MJ_per_m3": 0.11, "anisotropy_energy_meV_per_magnetic_atom": 0.05, "easy_axis": "[1 −1 0]", "hard_axis": "[110]", "direction_is_clear_of_the_k_point_error": true, "orbital_moments_μB": {"spins along [1 −1 0]": {"Ti": -0.013}, "spins along c": {"Ti": -0.016}}}, "ground_state": {"method": "r²SCAN", "program": "dft", "energy_above_hull_meV_per_atom": 63, "magnetic_order": "antiferromagnetic"}, "notes_on_the_results": {"notes": ["Spin–orbit coupling is added to the collinear state by second variation. In r²SCAN the spin moments within atomic spheres are Ti ±1.12 μB.", "The easiest direction is [1 −1 0]. Spins along c cost 0.050 meV per magnetic atom more, and along [110], the hardest, 0.056. The barrier between the first two is K = 0.107 MJ/m³, to within about 0.001 from the k-points and how they are summed. The order has less symmetry than the crystal, and these directions are for one of its domains.", "In meV per magnetic atom, the energy along c less that along [1 −1 0] is made of +0.0392 from spin–orbit coupling in second variation with smearing, +0.0013 from removing the smearing and +0.0093 from the dipolar fields between the atoms (without a sample's shape). Half the change in each element's spin–orbit energy is Ca −0.0013, Ti +0.0077, Sb +0.0319. That splits what two elements cause together equally between them, and would add up to the first part if second order were exact.", "Orbital moments are means over a site's atoms, projected on orthogonalised (Löwdin) atomic orbitals, in second variation, and positive where parallel to the atom's spin.", "The dipolar part is summed over the spin density of the run without spin–orbit coupling. It leaves out each atom's field on itself, taking an atom to be all the points that lie nearest to it. With touching spheres as the atoms, it would be +0.011 meV per magnetic atom, in place of +0.009.", "In its projected form, r²SCAN sees the spin density only along the direction that is being tested, so a tilt of the spins away from that direction has no exchange field.", "The finest k-mesh has 1,152 points. The directions' energies are summed on it by tetrahedra, which have no smearing but converge more slowly with the k-mesh. The density, the spin and orbital moments and the elements' shares have a Gaussian smearing of 0.1 eV. The PAW data and the cutoff, of 396 eV, are the defaults of the DFT code.", "The remaining notes are on the crystal's structure and ground state.", "The ground state's bands, in r²SCAN, touch or overlap only slightly, and that functional can close a real gap."]}, "run_times": {"this_property": ["r²SCAN single point (12 atoms, 144 k-points, spin-polarised): 87 s on 4 vCPUs (Intel Xeon).", "NumPy and SciPy, dipolar sum over the spin density: 26 s on 4 vCPUs (Intel Xeon).", "r²SCAN single point with force-theorem magnetic anisotropy, continued from the converged state (12 atoms, 144 k-points, 1,152-point k-mesh for the non-self-consistent bands, spin-polarised): 22 min on 4 vCPUs (Intel Xeon).", "Together these used 97 vCPU-minutes."]}}